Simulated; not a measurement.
{"formula": "C18H17N3O", "space_group": "P2_1", "property": "electric field gradients and quadrupole couplings", "method": {"name": "r²SCAN+rVV10", "program": "dft", "known_error": "In our tests on 74 crystals, 83 quadrupole couplings of various elements lay typically 10% from the measured ones, and within 25% four times in five, though small ones can be far off."}, "notes": ["The gradients are for atoms at rest. Vzz is the tensor's principal value of largest size. A coupling is the size of eQVzz/h, for the isotope's tabulated quadrupole moment Q (Stone, IAEA, INDC(NDS)-0833, 2021). A site's number counts its element's sites in the structure's order.", "Our tests had no ²H, and no ¹⁴N in a molecule. Where water or a CH₃, NH₃ or NH₄ group turns, a measured coupling is an average, and can be far smaller.", "The remaining notes are on the crystal's structure and ground state.", "In a crystal of molecules, the gap in r²SCAN+rVV10 was typically 35 to 45% narrower than by G₀W₀ in our tests."], "caution": "Some of these results are doubtful; see the notes after them.", "values": {"sites": {"C1": {"Vzz_1e21_V_per_m2": 2.59, "asymmetry": 0.22}, "C2": {"Vzz_1e21_V_per_m2": 3.27, "asymmetry": 0.06}, "C3": {"Vzz_1e21_V_per_m2": 2.8, "asymmetry": 0.16}, "C4": {"Vzz_1e21_V_per_m2": 3.01, "asymmetry": 0.15}, "C5": {"Vzz_1e21_V_per_m2": 2.64, "asymmetry": 0.46}, "C6": {"Vzz_1e21_V_per_m2": 0.74, "asymmetry": 0.96}, "C7": {"Vzz_1e21_V_per_m2": 3.07, "asymmetry": 0.03}, "C8": {"Vzz_1e21_V_per_m2": 2.76, "asymmetry": 0.14}, "C9": {"Vzz_1e21_V_per_m2": 0.64, "asymmetry": 0.94}, "C10": {"Vzz_1e21_V_per_m2": 3.08, "asymmetry": 0.15}, "C11": {"Vzz_1e21_V_per_m2": 3.05, "asymmetry": 0.25}, "C12": {"Vzz_1e21_V_per_m2": 2.81, "asymmetry": 0.17}, "C13": {"Vzz_1e21_V_per_m2": 2.19, "asymmetry": 0.49}, "C14": {"Vzz_1e21_V_per_m2": 3.21, "asymmetry": 0.51}, "C15": {"Vzz_1e21_V_per_m2": 0.83, "asymmetry": 0.24}, "C16": {"Vzz_1e21_V_per_m2": 3.05, "asymmetry": 0.14}, "C17": {"Vzz_1e21_V_per_m2": 2.37, "asymmetry": 0.48}, "C18": {"Vzz_1e21_V_per_m2": 2.25, "asymmetry": 0.59}, "H1": {"Vzz_1e21_V_per_m2": 2.86, "asymmetry": 0.07, "isotope": "2H", "quadrupole_coupling_size_MHz": 0.198, "highest_NQR_line_MHz": 0.152}, "H2": {"Vzz_1e21_V_per_m2": 2.72, "asymmetry": 0.02, "isotope": "2H", "quadrupole_coupling_size_MHz": 0.188, "highest_NQR_line_MHz": 0.142}, "H3": {"Vzz_1e21_V_per_m2": 2.73, "asymmetry": 0.04, "isotope": "2H", "quadrupole_coupling_size_MHz": 0.189, "highest_NQR_line_MHz": 0.144}, "H4": {"Vzz_1e21_V_per_m2": 2.84, "asymmetry": 0.05, "isotope": "2H", "quadrupole_coupling_size_MHz": 0.197, "highest_NQR_line_MHz": 0.15}, "H5": {"Vzz_1e21_V_per_m2": 2.85, "asymmetry": 0.07, "isotope": "2H", "quadrupole_coupling_size_MHz": 0.197, "highest_NQR_line_MHz": 0.151}, "H6": {"Vzz_1e21_V_per_m2": 2.83, "asymmetry": 0.07, "isotope": "2H", "quadrupole_coupling_size_MHz": 0.196, "highest_NQR_line_MHz": 0.15}, "H7": {"Vzz_1e21_V_per_m2": 2.75, "asymmetry": 0.02, "isotope": "2H", "quadrupole_coupling_size_MHz": 0.19, "highest_NQR_line_MHz": 0.144}, "H8": {"Vzz_1e21_V_per_m2": 2.86, "asymmetry": 0.06, "isotope": "2H", "quadrupole_coupling_size_MHz": 0.198, "highest_NQR_line_MHz": 0.151}, "H9": {"Vzz_1e21_V_per_m2": 2.89, "asymmetry": 0.07, "isotope": "2H", "quadrupole_coupling_size_MHz": 0.2, "highest_NQR_line_MHz": 0.153}, "H10": {"Vzz_1e21_V_per_m2": 2.89, "asymmetry": 0.05, "isotope": "2H", "quadrupole_coupling_size_MHz": 0.2, "highest_NQR_line_MHz": 0.152}, "H11": {"Vzz_1e21_V_per_m2": 2.71, "asymmetry": 0.02, "isotope": "2H", "quadrupole_coupling_size_MHz": 0.187, "highest_NQR_line_MHz": 0.141}, "H12": {"Vzz_1e21_V_per_m2": 2.87, "asymmetry": 0.05, "isotope": "2H", "quadrupole_coupling_size_MHz": 0.198, "highest_NQR_line_MHz": 0.151}, "H13": {"Vzz_1e21_V_per_m2": 2.9, "asymmetry": 0.05, "isotope": "2H", "quadrupole_coupling_size_MHz": 0.2, "highest_NQR_line_MHz": 0.153}, "H14": {"Vzz_1e21_V_per_m2": 2.54, "asymmetry": 0.06, "isotope": "2H", "quadrupole_coupling_size_MHz": 0.176, "highest_NQR_line_MHz": 0.134}, "H15": {"Vzz_1e21_V_per_m2": 2.66, "asymmetry": 0.01, "isotope": "2H", "quadrupole_coupling_size_MHz": 0.183, "highest_NQR_line_MHz": 0.138}, "H16": {"Vzz_1e21_V_per_m2": 3.14, "asymmetry": 0.2, "isotope": "2H", "quadrupole_coupling_size_MHz": 0.217, "highest_NQR_line_MHz": 0.174}, "H17": {"Vzz_1e21_V_per_m2": 3.8, "asymmetry": 0.16, "isotope": "2H", "quadrupole_coupling_size_MHz": 0.263, "highest_NQR_line_MHz": 0.208}, "O": {"Vzz_1e21_V_per_m2": -12.8, "asymmetry": 0.83, "isotope": "17O", "quadrupole_coupling_size_MHz": 7.91, "highest_NQR_line_MHz": 2.15}, "N1": {"Vzz_1e21_V_per_m2": -9.81, "asymmetry": 0.49, "Vzz_axis": "at 35° to its shortest bond (to C)", "isotope": "14N", "quadrupole_coupling_size_MHz": 4.85, "highest_NQR_line_MHz": 4.23}, "N2": {"Vzz_1e21_V_per_m2": -10.9, "asymmetry": 0.4, "Vzz_axis": "at 88° to its shortest bond (to C)", "isotope": "14N", "quadrupole_coupling_size_MHz": 5.41, "highest_NQR_line_MHz": 4.59}, "N3": {"Vzz_1e21_V_per_m2": -8.21, "asymmetry": 0.31, "Vzz_axis": "at 90° to the line to its nearest atom, an H", "isotope": "14N", "quadrupole_coupling_size_MHz": 4.06, "highest_NQR_line_MHz": 3.36}}}, "structure": {"cell": {"a": 7.765, "b": 6.849, "c": 13.663, "beta": 103.23}, "sites": [["C", "2a", 0.0242, 0.0077, 0.3232], ["C", "2a", 0.0767, 0.1821, 0.5813], ["C", "2a", 0.09, 0.6897, 0.3975], ["C", "2a", 0.1428, 0.5, 0.656], ["C", "2a", 0.1413, 0.8524, 0.3496], ["C", "2a", 0.1725, 0.6351, 0.1685], ["C", "2a", 0.1934, 0.3376, 0.6081], ["C", "2a", 0.1994, 0.7495, 0.9006], ["C", "2a", 0.2024, 0.5833, 0.0651], ["C", "2a", 0.229, 0.9088, 0.8437], ["C", "2a", 0.2362, 0.7582, 0.0053], ["C", "2a", 0.2992, 0.081, 0.8914], ["C", "2a", 0.3074, 0.9323, 0.053], ["C", "2a", 0.3215, 0.8501, 0.326], ["C", "2a", 0.3257, 0.7613, 0.2225], ["C", "2a", 0.3396, 0.0917, 0.9952], ["C", "2a", 0.3419, 0.9409, 0.1616], ["C", "2a", 0.4414, 0.1768, 0.3906], ["H", "2a", 0.0655, 0.1365, 0.2883], ["H", "2a", 0.0483, 0.7151, 0.1609], ["H", "2a", 0.0905, 0.4999, 0.0218], ["H", "2a", 0.1145, 0.0575, 0.5419], ["H", "2a", 0.1454, 0.6155, 0.8635], ["H", "2a", 0.1827, 0.5701, 0.4198], ["H", "2a", 0.1617, 0.5023, 0.2111], ["H", "2a", 0.1947, 0.9016, 0.7622], ["H", "2a", 0.2329, 0.6223, 0.6751], ["H", "2a", 0.3201, 0.3339, 0.5879], ["H", "2a", 0.318, 0.4868, 0.0756], ["H", "2a", 0.3197, 0.2069, 0.8472], ["H", "2a", 0.3975, 0.2226, 0.0334], ["H", "2a", 0.4119, 0.7745, 0.387], ["H", "2a", 0.4492, 0.6782, 0.2296], ["H", "2a", 0.4656, 0.9517, 0.5776], ["H", "2a", 0.4982, 0.3806, 0.2941], ["O", "2a", 0.4364, 0.1294, 0.4774], ["N", "2a", 0.3832, 0.0965, 0.2152], ["N", "2a", 0.3909, 0.0463, 0.3136], ["N", "2a", 0.4965, 0.3526, 0.3661]], "relaxed_in": "r²SCAN+rVV10", "starting_structure": "a measured one from the Crystallography Open Database"}, "ground_state": {"method": "r²SCAN+rVV10", "program": "dft", "energy_above_hull_meV_per_atom": 168, "magnetic_order": "none"}, "notes_on_the_results": {"notes": ["By Löwdin's projections, N1's p orbital along the axis of Vzz holds 1.56 electrons, and the two across it 1.10 each on average; N2's p orbital along the axis of Vzz holds 1.61 electrons, and the two across it 1.12 each on average; N3's p orbital along the axis of Vzz holds 1.70 electrons, and the two across it 1.29 each on average. These counts move charge from anions to cations, so they compare only between sites with like neighbours, and to about 0.03 electron. In our tests such counts followed large changes of a gradient, but not always those of about 10%.", "Where the asymmetry is near 1, Vzz's sign and axis say little."]}, "run_times": {"this_property": ["r²SCAN+rVV10 single point with electric field gradients (78 atoms, 60 k-points): 30 s on 16 vCPUs (AMD EPYC).", "r²SCAN+rVV10 single point (78 atoms, 60 k-points): 37 s on 16 vCPUs (AMD EPYC).", "Together these used 18 vCPU-minutes."]}}